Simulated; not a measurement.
{"series": "Core levels after adsorption of HCOOH on fluorinated crystalline oxides", "what_changes": "the oxide", "about": "These values are gathered from the members' own records, and the series may have further members that aren't given here. A pair of members is compared in the methods that have both. The methods disagree on it if two put it in opposite orders, each by more than any stated margin, and it's otherwise too close to tell if one is within that margin. Signs are counted likewise. A percentage is null where the mean size is within the margin. Agreement between methods doesn't show that they're right.", "quantities": [{"quantity": "O 1s binding energy from the clean face's vacuum level, in eV", "methods_and_checks": ["Plane-wave PAW DFT in VASP 6.6.1, as the difference of total energies with and without a core hole, corrected on a surface for the hole's periodic images. Each functional takes the same structure, which r²SCAN+rVV10 in our DFT code relaxed, mostly from a learned potential's proposal. Each element's binding energies are tied to one measured line, so the functionals' agreement on their size shows little, and it's their changes between members that test them. The runs have a frozen core, and on our test molecules r²SCAN's 2p shifts of Al, Si, P and S were on average 6 to 7% larger than all-electron PySCF's, by up to 0.6 eV, and some metals' were off by as large a share or more. A small shift whose initial- and final-state parts nearly cancel can be off by a larger one. A member with unlike atoms of an element gives the sort that its note names. Unless the quantity names an element, that atom can be of another element from one member to the next, as the one that binds comes first. Outside metals each face has its own zero, its vacuum level, so a change of binding energy between faces includes that of their potentials, and spectra wouldn't show it as it stands. Members can differ in their site and coverage, and their own records have the known errors."], "members": [{"member": "fluorinated anatase TiO₂(101), with 5.2 terminal F and 5.2 bridging F per nm²", "note": "1s of O in HCOOH, bonded to C, and to Ti of the surface; its sort is unchecked against measurements", "r²SCAN": 539.41, "HSE06": 539.5, "PBEsol": 539.33}, {"member": "fluorinated wurtzite ZnO(10-10), with 11.9 F per nm²", "note": "1s of O in HCOOH, bonded to C, and to Zn of the surface; its sort is unchecked against measurements", "r²SCAN": 539.2, "HSE06": 539.26, "PBEsol": 539.09}, {"member": "fluorinated monoclinic HfO₂(-111), with 18.3 F per nm²", "note": "1s of O in HCOOH, bonded to C, and to Hf of the surface; its sort is unchecked against measurements", "r²SCAN": 539.73, "HSE06": 539.76, "PBEsol": 539.69}], "agreement": {"margin": 0.1, "all methods": {"on_each_member's_sign": {"agree": 3, "disagree": 0}, "on_each_pair's_order": {"agree": 3, "disagree": 0}}, "HSE06 against r²SCAN": {"on_each_member's_sign": {"agree": 3, "disagree": 0}, "on_each_pair's_order": {"agree": 3, "disagree": 0}, "mean_difference": 0.06, "mean_absolute_difference_as_percent_of_the_mean_size": 0.0, "mean_absolute_difference_in_changes_between_members_as_percent_of_their_mean_size": 11.3}, "PBEsol against r²SCAN": {"on_each_member's_sign": {"agree": 3, "disagree": 0}, "on_each_pair's_order": {"agree": 3, "disagree": 0}, "mean_difference": -0.0767, "mean_absolute_difference_as_percent_of_the_mean_size": 0.0, "mean_absolute_difference_in_changes_between_members_as_percent_of_their_mean_size": 13.2}}}, {"quantity": "shift from free HCOOH's O bonded to C, in eV", "methods_and_checks": ["Plane-wave PAW DFT in VASP 6.6.1, as the difference of total energies with and without a core hole, corrected on a surface for the hole's periodic images. Each functional takes the same structure, which r²SCAN+rVV10 in our DFT code relaxed, mostly from a learned potential's proposal. Each element's binding energies are tied to one measured line, so the functionals' agreement on their size shows little, and it's their changes between members that test them. The runs have a frozen core, and on our test molecules r²SCAN's 2p shifts of Al, Si, P and S were on average 6 to 7% larger than all-electron PySCF's, by up to 0.6 eV, and some metals' were off by as large a share or more. A small shift whose initial- and final-state parts nearly cancel can be off by a larger one. A member with unlike atoms of an element gives the sort that its note names. Unless the quantity names an element, that atom can be of another element from one member to the next, as the one that binds comes first. Outside metals each face has its own zero, its vacuum level, so a change of binding energy between faces includes that of their potentials, and spectra wouldn't show it as it stands. Members can differ in their site and coverage, and their own records have the known errors."], "members": [{"member": "fluorinated anatase TiO₂(101), with 5.2 terminal F and 5.2 bridging F per nm²", "note": "1s of O in HCOOH, bonded to C, and to Ti of the surface; counted from free HCOOH's O bonded to C; its sort is unchecked against measurements", "r²SCAN": 0.53, "HSE06": 0.63, "PBEsol": 0.37}, {"member": "fluorinated wurtzite ZnO(10-10), with 11.9 F per nm²", "note": "1s of O in HCOOH, bonded to C, and to Zn of the surface; counted from free HCOOH's O bonded to C; its sort is unchecked against measurements", "r²SCAN": 0.32, "HSE06": 0.39, "PBEsol": 0.13}, {"member": "fluorinated monoclinic HfO₂(-111), with 18.3 F per nm²", "note": "1s of O in HCOOH, bonded to C, and to Hf of the surface; counted from free HCOOH's O bonded to C; its sort is unchecked against measurements", "r²SCAN": 0.85, "HSE06": 0.88, "PBEsol": 0.73}], "agreement": {"margin": 0.1, "all methods": {"on_each_member's_sign": {"agree": 3, "disagree": 0}, "on_each_pair's_order": {"agree": 3, "disagree": 0}}, "HSE06 against r²SCAN": {"on_each_member's_sign": {"agree": 3, "disagree": 0}, "on_each_pair's_order": {"agree": 3, "disagree": 0}, "mean_difference": 0.0667, "mean_absolute_difference_as_percent_of_the_mean_size": 11.8, "mean_absolute_difference_in_changes_between_members_as_percent_of_their_mean_size": 13.2}, "PBEsol against r²SCAN": {"on_each_member's_sign": {"agree": 3, "disagree": 0}, "on_each_pair's_order": {"agree": 3, "disagree": 0}, "mean_difference": -0.157, "mean_absolute_difference_as_percent_of_the_mean_size": 27.6, "mean_absolute_difference_in_changes_between_members_as_percent_of_their_mean_size": 13.2}}}, {"quantity": "C 1s binding energy from the clean face's vacuum level, in eV", "methods_and_checks": ["Plane-wave PAW DFT in VASP 6.6.1, as the difference of total energies with and without a core hole, corrected on a surface for the hole's periodic images. Each functional takes the same structure, which r²SCAN+rVV10 in our DFT code relaxed, mostly from a learned potential's proposal. Each element's binding energies are tied to one measured line, so the functionals' agreement on their size shows little, and it's their changes between members that test them. The runs have a frozen core, and on our test molecules r²SCAN's 2p shifts of Al, Si, P and S were on average 6 to 7% larger than all-electron PySCF's, by up to 0.6 eV, and some metals' were off by as large a share or more. A small shift whose initial- and final-state parts nearly cancel can be off by a larger one. A member with unlike atoms of an element gives the sort that its note names. Unless the quantity names an element, that atom can be of another element from one member to the next, as the one that binds comes first. Outside metals each face has its own zero, its vacuum level, so a change of binding energy between faces includes that of their potentials, and spectra wouldn't show it as it stands. Members can differ in their site and coverage, and their own records have the known errors."], "members": [{"member": "fluorinated anatase TiO₂(101), with 5.2 terminal F and 5.2 bridging F per nm²", "note": "1s of C in HCOOH, bonded to H and 2 O; its own record has a doubt; its sort is unchecked against measurements. Its energy was slow to settle, probably as electrons drifted into a level that the hole pulls down, so every functional's value may include some or all of that transfer.", "HSE06": 296.45, "PBEsol": 295.73}, {"member": "fluorinated wurtzite ZnO(10-10), with 11.9 F per nm²", "note": "1s of C in HCOOH, bonded to H and 2 O; its own record has a doubt; its sort is unchecked against measurements. Its energy was slow to settle, probably as electrons drifted into a level that the hole pulls down, so every functional's value may include some or all of that transfer.", "HSE06": 296.07, "PBEsol": 295.34}, {"member": "fluorinated monoclinic HfO₂(-111), with 18.3 F per nm²", "note": "1s of C in HCOOH, bonded to H and 2 O; its own record has a doubt; its sort is unchecked against measurements. Its energy was slow to settle, probably as electrons drifted into a level that the hole pulls down, so every functional's value may include some or all of that transfer.", "HSE06": 296.82, "PBEsol": 296.22}]}, {"quantity": "shift from free HCOOH's C bonded to H and 2 O, in eV", "methods_and_checks": ["Plane-wave PAW DFT in VASP 6.6.1, as the difference of total energies with and without a core hole, corrected on a surface for the hole's periodic images. Each functional takes the same structure, which r²SCAN+rVV10 in our DFT code relaxed, mostly from a learned potential's proposal. Each element's binding energies are tied to one measured line, so the functionals' agreement on their size shows little, and it's their changes between members that test them. The runs have a frozen core, and on our test molecules r²SCAN's 2p shifts of Al, Si, P and S were on average 6 to 7% larger than all-electron PySCF's, by up to 0.6 eV, and some metals' were off by as large a share or more. A small shift whose initial- and final-state parts nearly cancel can be off by a larger one. A member with unlike atoms of an element gives the sort that its note names. Unless the quantity names an element, that atom can be of another element from one member to the next, as the one that binds comes first. Outside metals each face has its own zero, its vacuum level, so a change of binding energy between faces includes that of their potentials, and spectra wouldn't show it as it stands. Members can differ in their site and coverage, and their own records have the known errors."], "members": [{"member": "fluorinated anatase TiO₂(101), with 5.2 terminal F and 5.2 bridging F per nm²", "note": "1s of C in HCOOH, bonded to H and 2 O; counted from free HCOOH's C bonded to H and 2 O; its own record has a doubt; its sort is unchecked against measurements. Its energy was slow to settle, probably as electrons drifted into a level that the hole pulls down, so every functional's value may include some or all of that transfer.", "HSE06": 0.54}, {"member": "fluorinated wurtzite ZnO(10-10), with 11.9 F per nm²", "note": "1s of C in HCOOH, bonded to H and 2 O; counted from free HCOOH's C bonded to H and 2 O; its own record has a doubt; its sort is unchecked against measurements. Its energy was slow to settle, probably as electrons drifted into a level that the hole pulls down, so every functional's value may include some or all of that transfer.", "HSE06": 0.15, "PBEsol": -0.25}, {"member": "fluorinated monoclinic HfO₂(-111), with 18.3 F per nm²", "note": "1s of C in HCOOH, bonded to H and 2 O; counted from free HCOOH's C bonded to H and 2 O; its own record has a doubt; its sort is unchecked against measurements. Its energy was slow to settle, probably as electrons drifted into a level that the hole pulls down, so every functional's value may include some or all of that transfer.", "HSE06": 0.91, "PBEsol": 0.63}]}, {"quantity": "shift from free HCOOH's O bonded to H and C, in eV", "methods_and_checks": ["Plane-wave PAW DFT in VASP 6.6.1, as the difference of total energies with and without a core hole, corrected on a surface for the hole's periodic images. Each functional takes the same structure, which r²SCAN+rVV10 in our DFT code relaxed, mostly from a learned potential's proposal. Each element's binding energies are tied to one measured line, so the functionals' agreement on their size shows little, and it's their changes between members that test them. The runs have a frozen core, and on our test molecules r²SCAN's 2p shifts of Al, Si, P and S were on average 6 to 7% larger than all-electron PySCF's, by up to 0.6 eV, and some metals' were off by as large a share or more. A small shift whose initial- and final-state parts nearly cancel can be off by a larger one. A member with unlike atoms of an element gives the sort that its note names. Unless the quantity names an element, that atom can be of another element from one member to the next, as the one that binds comes first. Outside metals each face has its own zero, its vacuum level, so a change of binding energy between faces includes that of their potentials, and spectra wouldn't show it as it stands. Members can differ in their site and coverage, and their own records have the known errors."], "members": [{"member": "fluorinated anatase TiO₂(101), with 5.2 terminal F and 5.2 bridging F per nm²", "note": "1s of O in HCOOH, bonded to H and C; counted from free HCOOH's O bonded to H and C; its sort is unchecked against measurements", "r²SCAN": 0.16, "HSE06": 0.27, "PBEsol": 0.0}, {"member": "fluorinated wurtzite ZnO(10-10), with 11.9 F per nm²", "note": "1s of O in HCOOH, bonded to H and C; counted from free HCOOH's O bonded to H and C; its sort is unchecked against measurements", "r²SCAN": -0.29, "HSE06": -0.19, "PBEsol": -0.48}, {"member": "fluorinated monoclinic HfO₂(-111), with 18.3 F per nm²", "note": "1s of O in HCOOH, bonded to H and C; counted from free HCOOH's O bonded to H and C; its sort is unchecked against measurements", "r²SCAN": 0.22, "HSE06": 0.27, "PBEsol": 0.1}], "agreement": {"margin": 0.1, "all methods": {"on_each_member's_sign": {"agree": 1, "disagree": 0, "too_close_to_tell": 2}, "on_each_pair's_order": {"agree": 2, "disagree": 0, "too_close_to_tell": 1}}, "HSE06 against r²SCAN": {"on_each_member's_sign": {"agree": 3, "disagree": 0}, "on_each_pair's_order": {"agree": 2, "disagree": 0, "too_close_to_tell": 1}, "mean_difference": 0.0867, "mean_absolute_difference_as_percent_of_the_mean_size": 38.8, "mean_absolute_difference_in_changes_between_members_as_percent_of_their_mean_size": 11.8}, "PBEsol against r²SCAN": {"on_each_member's_sign": {"agree": 1, "disagree": 0, "too_close_to_tell": 2}, "on_each_pair's_order": {"agree": 2, "disagree": 0, "too_close_to_tell": 1}, "mean_difference": -0.157, "mean_absolute_difference_as_percent_of_the_mean_size": 70.1, "mean_absolute_difference_in_changes_between_members_as_percent_of_their_mean_size": 13.7}}}, {"quantity": "shift from the substrate's own line, of a surface atom that the species has changed, in eV", "methods_and_checks": ["Plane-wave PAW DFT in VASP 6.6.1, as the difference of total energies with and without a core hole, corrected on a surface for the hole's periodic images. Each functional takes the same structure, which r²SCAN+rVV10 in our DFT code relaxed, mostly from a learned potential's proposal. Each element's binding energies are tied to one measured line, so the functionals' agreement on their size shows little, and it's their changes between members that test them. The runs have a frozen core, and on our test molecules r²SCAN's 2p shifts of Al, Si, P and S were on average 6 to 7% larger than all-electron PySCF's, by up to 0.6 eV, and some metals' were off by as large a share or more. A small shift whose initial- and final-state parts nearly cancel can be off by a larger one. A member with unlike atoms of an element gives the sort that its note names. Unless the quantity names an element, that atom can be of another element from one member to the next, as the one that binds comes first. Outside metals each face has its own zero, its vacuum level, so a change of binding energy between faces includes that of their potentials, and spectra wouldn't show it as it stands. Members can differ in their site and coverage, and their own records have the known errors."], "members": [{"member": "fluorinated anatase TiO₂(101), with 5.2 terminal F and 5.2 bridging F per nm²", "note": "2p3/2 of surface Ti bonded to 2 F and 4 O, and to O of the species; its own record has a doubt; its sort is unchecked against measurements", "r²SCAN": 0.74, "HSE06": 0.75, "PBEsol": 0.73}, {"member": "fluorinated wurtzite ZnO(10-10), with 11.9 F per nm²", "note": "2p3/2 of surface Zn bonded to 3 F and O, and to O of the species; its sort is unchecked against measurements", "r²SCAN": 0.47, "HSE06": 0.47, "PBEsol": 0.37}, {"member": "fluorinated monoclinic HfO₂(-111), with 18.3 F per nm²", "note": "4f7/2 of surface Hf bonded to 3 O and 4 F, and to O of the species; its sort is unchecked against measurements", "r²SCAN": 1.07, "HSE06": 1.11, "PBEsol": 1.02}], "agreement": {"margin": 0.1, "all methods": {"on_each_member's_sign": {"agree": 3, "disagree": 0}, "on_each_pair's_order": {"agree": 3, "disagree": 0}}, "HSE06 against r²SCAN": {"on_each_member's_sign": {"agree": 3, "disagree": 0}, "on_each_pair's_order": {"agree": 3, "disagree": 0}, "mean_difference": 0.0167, "mean_absolute_difference_as_percent_of_the_mean_size": 2.2, "mean_absolute_difference_in_changes_between_members_as_percent_of_their_mean_size": 6.7}, "PBEsol against r²SCAN": {"on_each_member's_sign": {"agree": 3, "disagree": 0}, "on_each_pair's_order": {"agree": 3, "disagree": 0}, "mean_difference": -0.0533, "mean_absolute_difference_as_percent_of_the_mean_size": 7.0, "mean_absolute_difference_in_changes_between_members_as_percent_of_their_mean_size": 15.0}}}]}